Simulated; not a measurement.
{"material": "amorphous Ba₀.₅La₀.₅O₀.₇₆N₀.₃₃ on GaSb", "family": "amorphous insulators on silicon, germanium and other cubic channels", "design": {"channel": "GaSb", "host": "Ba", "guest": "La", "share": 0.5, "nitrogen": 0.3}, "what": "one cell of amorphous Ba₀.₅La₀.₅O₀.₇₆N₀.₃₃", "formula": "Ba22La22N14O34", "method": "Quenched from the melt with the learned potential PET-MAD, which also gave the vibrations, and relaxed with its cell in r²SCAN (our DFT code). The gap with vibrations is from one snapshot, so its difference from the gap at rest is noisy. A gap is at Γ. It passes over one filled level for every 20 anions, and up to as many empty ones that are spread over fewer than ten atoms. The optical permittivity is from r²SCAN in VASP.", "check_against_measurements": {"summary": "This method failed its check, against internal photoemission from one group on 12 channels and photoemission from seven groups on silicon. Between channels, a change in the insulator's conduction edge over the channel's valence edge was 0.68 eV off (root mean square), where 0.5 was allowed and predicting no change gives 0.70. A change of insulator was 0.69 eV off for electrons, against 0.64, and 0.87 for holes, against 0.92. Without silica, both were about twice as far off as predicting no change. Against internal photoemission, the conduction edges of insulators other than silica lay 0.5 eV too low on silicon, on average, and 0.5 eV too high on germanium. Barriers for holes were 0.7 eV too high on average, and Al₂O₃'s and HfO₂'s on silicon 0.9 to 2.3 eV too high. Nine of the alloy channels weren't compared, SiGe among them. The channel's gap, which the barrier for electrons subtracts, is unchecked, as are the density, the permittivity and the bonds.", "properties": {}}, "caveats": ["By our own rule, a cell is partly crystallised if its cations' strongest Bragg peak is over half a perfect crystal's. Glassy ones have 0.15 to 0.4 of it, and some lie between.", "The hybrid's gaps of these glasses can miss those of real films by about 2 eV either way. Silica's is 9.9 eV against a measured 8.9 (Afanas'ev and Stesmans, 2000)."], "quench_ps": 13.8, "partly_crystallised": false, "density_g_cm3": 5.201, "optical_permittivity_zz": 6.287, "gap_ev": {"r2scan": 1.046, "hse06": 1.543, "dielectric_dependent_pbe0": 1.744, "dielectric_dependent_pbe0_with_vibrations": 1.65}, "cations": {"Ba": {"anions_around": 4.591, "median_bond_angstrom": 2.679}, "La": {"anions_around": 4.955, "median_bond_angstrom": 2.432}}, "largest_force_left_ev_angstrom": 0.059, "structure_from_learned_potential": {"lattice_angstrom": [[12.994, 0.0, 0.0], [0.0, 12.994, 0.0], [0.0, 0.0, 12.994]], "sites_fractional": [["Ba", 0.6431, 0.8234, 0.9595], ["La", 0.4192, 0.1216, 0.9927], ["La", 0.951, 0.7842, 0.8983], ["Ba", 0.1947, 0.901, 0.3703], ["La", 0.1219, 0.1573, 0.3], ["Ba", 0.384, 0.9062, 0.8343], ["La", 0.9528, 0.5571, 0.6625], ["La", 0.6857, 0.2635, 0.3941], ["N", 0.8206, 0.4826, 0.7704], ["Ba", 0.6819, 0.2707, 0.9112], ["N", 0.8983, 0.3963, 0.5565], ["O", 0.6415, 0.4652, 0.5347], ["Ba", 0.0252, 0.5905, 0.1098], ["La", 0.1866, 0.371, 0.6342], ["N", 0.336, 0.5134, 0.9549], ["N", 0.7892, 0.1739, 0.0534], ["O", 0.0674, 0.3, 0.2157], ["Ba", 0.218, 0.1069, 0.5637], ["N", 0.8185, 0.7004, 0.0014], ["La", 0.1582, 0.8237, 0.6966], ["Ba", 0.4983, 0.1616, 0.6594], ["N", 0.5712, 0.2064, 0.2535], ["Ba", 0.8662, 0.3303, 0.1707], ["O", 0.9999, 0.7293, 0.7363], ["O", 0.8839, 0.5515, 0.2381], ["La", 0.6689, 0.0725, 0.1533], ["La", 0.4416, 0.6347, 0.8433], ["O", 0.2745, 0.2426, 0.9342], ["Ba", 0.6628, 0.6589, 0.6442], ["La", 0.7434, 0.5614, 0.912], ["O", 0.0873, 0.4753, 0.748], ["Ba", 0.808, 0.5373, 0.4164], ["O", 0.183, 0.5251, 0.2192], ["Ba", 0.9477, 0.8192, 0.5387], ["O", 0.6621, 0.6805, 0.3361], ["O", 0.5006, 0.2875, 0.9932], ["La", 0.3852, 0.361, 0.8703], ["Ba", 0.6991, 0.5866, 0.1611], ["O", 0.319, 0.4709, 0.7282], ["Ba", 0.0544, 0.4417, 0.3597], ["O", 0.8191, 0.9666, 0.1619], ["O", 0.271, 0.7836, 0.2187], ["O", 0.0896, 0.2167, 0.6833], ["O", 0.5556, 0.0021, 0.0382], ["N", 0.2811, 0.7117, 0.7657], ["O", 0.6275, 0.6704, 0.8314], ["N", 0.8524, 0.2018, 0.372], ["N", 0.3534, 0.2875, 0.5757], ["O", 0.6731, 0.4199, 0.2938], ["O", 0.5682, 0.3332, 0.7387], ["La", 0.5488, 0.5419, 0.3703], ["Ba", 0.154, 0.1017, 0.8491], ["O", 0.1225, 0.2747, 0.4499], ["La", 0.7447, 0.3769, 0.6533], ["O", 0.4528, 0.0886, 0.8327], ["N", 0.8374, 0.8797, 0.3926], ["La", 0.9325, 0.0597, 0.0549], ["La", 0.4683, 0.4321, 0.6186], ["La", 0.3007, 0.6276, 0.5993], ["O", 0.4015, 0.5196, 0.4631], ["N", 0.4661, 0.508, 0.2149], ["Ba", 0.9778, 0.3446, 0.8601], ["La", 0.3644, 0.6102, 0.1067], ["La", 0.9657, 0.2308, 0.5267], ["O", 0.2344, 0.9844, 0.7247], ["O", 0.8458, 0.6616, 0.5617], ["O", 0.5594, 0.9648, 0.2804], ["O", 0.1834, 0.4995, 0.5058], ["O", 0.0522, 0.0223, 0.1963], ["O", 0.0927, 0.7143, 0.97], ["O", 0.3037, 0.9815, 0.9932], ["Ba", 0.1636, 0.8787, 0.0698], ["Ba", 0.6503, 0.8601, 0.4158], ["O", 0.4755, 0.6164, 0.6574], ["La", 0.1765, 0.5754, 0.8661], ["N", 0.8687, 0.2249, 0.9916], ["Ba", 0.2012, 0.3669, 0.0876], ["O", 0.2843, 0.0935, 0.3553], ["Ba", 0.8453, 0.7828, 0.2222], ["Ba", 0.3149, 0.353, 0.3964], ["La", 0.558, 0.3617, 0.15], ["Ba", 0.4345, 0.8781, 0.1465], ["N", 0.4654, 0.7295, 0.005], ["O", 0.583, 0.1412, 0.4813], ["N", 0.1925, 0.7722, 0.529], ["O", 0.076, 0.4602, 0.9798], ["Ba", 0.2594, 0.6333, 0.3498], ["O", 0.0529, 0.0493, 0.4382], ["O", 0.0135, 0.9514, 0.936], ["La", 0.9023, 0.0298, 0.3297], ["La", 0.472, 0.0989, 0.3552], ["O", 0.6959, 0.4313, 0.0375]]}, "structure_after_r2scan": {"lattice_angstrom": [[12.747, 0.433, -0.217], [0.433, 13.082, 0.173], [-0.217, 0.173, 13.072]], "sites_fractional": [["Ba", 0.643, 0.8231, 0.9304], ["La", 0.407, 0.1224, 0.98], ["La", 0.9476, 0.8088, 0.8936], ["Ba", 0.2157, 0.8981, 0.3798], ["La", 0.1376, 0.1562, 0.3014], ["Ba", 0.3775, 0.8981, 0.8397], ["La", 0.9672, 0.5448, 0.6569], ["La", 0.6812, 0.263, 0.3928], ["N", 0.8225, 0.4871, 0.7587], ["Ba", 0.6721, 0.3039, 0.9041], ["N", 0.9244, 0.391, 0.5561], ["O", 0.6502, 0.4387, 0.5203], ["Ba", 0.0002, 0.6256, 0.1268], ["La", 0.1922, 0.3627, 0.6329], ["N", 0.3176, 0.5249, 0.9599], ["N", 0.7839, 0.1982, 0.0438], ["O", 0.0674, 0.3028, 0.223], ["Ba", 0.2457, 0.0973, 0.573], ["N", 0.8204, 0.7264, 0.9914], ["La", 0.154, 0.8177, 0.6906], ["Ba", 0.5221, 0.1381, 0.6622], ["N", 0.5634, 0.2077, 0.2473], ["Ba", 0.8579, 0.3489, 0.1706], ["O", 0.0178, 0.707, 0.7587], ["O", 0.8591, 0.5454, 0.2247], ["La", 0.6691, 0.0923, 0.1311], ["La", 0.4432, 0.6208, 0.8501], ["O", 0.2207, 0.2608, 0.942], ["Ba", 0.6691, 0.6408, 0.6565], ["La", 0.7798, 0.5618, 0.9191], ["O", 0.1045, 0.4634, 0.7654], ["Ba", 0.8003, 0.5387, 0.407], ["O", 0.1557, 0.5341, 0.2354], ["Ba", 0.9574, 0.7965, 0.5211], ["O", 0.6422, 0.6766, 0.3446], ["O", 0.4827, 0.2895, 0.9863], ["La", 0.3396, 0.3674, 0.8817], ["Ba", 0.6663, 0.5999, 0.1519], ["O", 0.333, 0.4556, 0.7235], ["Ba", 0.0502, 0.4369, 0.3708], ["O", 0.8281, 0.9942, 0.159], ["O", 0.2815, 0.782, 0.2233], ["O", 0.1071, 0.2049, 0.6753], ["O", 0.5517, 0.0067, 0.026], ["N", 0.2822, 0.7058, 0.7695], ["O", 0.6382, 0.6518, 0.8436], ["N", 0.8522, 0.1972, 0.379], ["N", 0.367, 0.273, 0.583], ["O", 0.6629, 0.4186, 0.2834], ["O", 0.6095, 0.298, 0.7111], ["La", 0.5401, 0.5336, 0.3697], ["Ba", 0.15, 0.097, 0.8431], ["O", 0.1401, 0.2701, 0.452], ["La", 0.7698, 0.3657, 0.6466], ["O", 0.4017, 0.0953, 0.8178], ["N", 0.8521, 0.8687, 0.3729], ["La", 0.94, 0.0832, 0.0554], ["La", 0.4819, 0.4108, 0.6222], ["La", 0.3022, 0.6139, 0.6081], ["O", 0.3994, 0.4976, 0.4674], ["N", 0.4516, 0.5152, 0.2123], ["Ba", 0.0023, 0.3453, 0.8814], ["La", 0.3507, 0.6299, 0.1049], ["La", 0.9829, 0.2183, 0.5244], ["O", 0.2246, 0.9672, 0.7259], ["O", 0.8485, 0.6539, 0.553], ["O", 0.6017, 0.9475, 0.2634], ["O", 0.1652, 0.5062, 0.5247], ["O", 0.0591, 0.0335, 0.2002], ["O", 0.0884, 0.736, 0.9831], ["O", 0.3027, 0.9817, 0.0017], ["Ba", 0.1599, 0.8881, 0.0828], ["Ba", 0.6665, 0.8471, 0.4314], ["O", 0.4833, 0.5939, 0.6685], ["La", 0.1512, 0.5979, 0.8751], ["N", 0.8612, 0.2486, 0.9904], ["Ba", 0.1868, 0.3926, 0.1067], ["O", 0.3086, 0.0933, 0.3607], ["Ba", 0.7782, 0.8217, 0.2015], ["Ba", 0.3359, 0.3185, 0.4029], ["La", 0.5455, 0.3694, 0.1432], ["Ba", 0.4478, 0.879, 0.1413], ["N", 0.4687, 0.7283, 0.0102], ["O", 0.586, 0.1338, 0.4725], ["N", 0.1954, 0.7673, 0.5263], ["O", 0.0414, 0.4913, 0.9954], ["Ba", 0.2565, 0.6233, 0.3555], ["O", 0.0701, 0.0532, 0.4358], ["O", 0.0095, 0.9688, 0.9406], ["La", 0.9118, 0.0282, 0.3285], ["La", 0.4947, 0.0774, 0.3426], ["O", 0.6804, 0.4526, 0.0334]]}, "run_times": ["r²SCAN and HSE06 on the channel's crystal in our DFT code (8 atoms): 64 s on 16 vCPUs (AMD EPYC).", "melt, quench and vibrations of the glass with PET-MAD, 6 runs (92 atoms): 828 to 2,123 s each on 4 vCPUs (AMD EPYC, Intel Xeon).", "r²SCAN relaxation of the glass in our DFT code, with no result: 1,116 s on 16 vCPUs (Intel Xeon).", "r²SCAN relaxation of the glass in our DFT code, 5 runs (92 atoms): 292 to 811 s each on 16 vCPUs (AMD EPYC, Intel Xeon).", "levels of the glass in our DFT code, once with HSE06 and twice with dielectric-dependent PBE0, 5 runs (92 atoms): 392 to 921 s each on 16 vCPUs (AMD EPYC, Intel Xeon).", "melt and quench of the insulator on the channel with PET-MAD, 10 runs (236 atoms): 572 to 1,207 s each on 16 vCPUs (AMD EPYC, Intel Xeon).", "r²SCAN relaxation of the stack in our DFT code, 10 runs (236 atoms): 625 to 1,479 s each on 16 vCPUs (AMD EPYC, Intel Xeon)."]}